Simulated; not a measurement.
{"formula": "Li3SbS3", "space_group": "Pna2_1", "property": "orbital make-up of the electronic states", "method": {"name": "r²SCAN, with Löwdin's projections of the states", "program": "our DFT code", "known_error": "In our tests on 61 crystals, our DFT code and VASP agreed within 0.05 eV on a centre and 1 point on a share nine times in ten, but another choice of orbitals often changes a share by 10 to 60% of itself, and typically moves a centre by 0.1 eV, or by 0.3 for an early metal's d and 0.7 for a metal's p."}, "notes": ["Our DFT code projects the states on free atoms' orbitals, made orthogonal by Löwdin's method, and our own script averages over energy, so counts and shares are approximate.", "A shell's centre is the mean energy of the middle 80% of its filled states, over all its element's atoms, and its marks are the means around their 10% and 90% points. Its count includes its share of the bonds, so a formally empty shell has one too.", "Energies are from the valence-band top, and states are counted down to −17 eV. A shell may have gaps between its marks, so its centre is a mean and needn't be a level. Weight in a distant band can pull a mark far out, and the centre too.", "The shares of the highest filled and the lowest empty state are means over any states that are degenerate with them. Those within 0.3 eV can differ, since a flatter band nearby can outweigh that state.", "The rest of the states lies in shells that aren't named, such as most elements' outer s, or in no orbital, as between the atoms. Most metals' empty p shells aren't projected on, so their neighbours' counts and shares take in part of that weight.", "These states are calculated without spin–orbit coupling, which would split Sb 5p.", "The remaining notes are on the crystal's structure and ground state.", "The gap in r²SCAN is typically 20 to 30% too narrow, by our tests."], "caution": "The crystal's structure or ground state is in some doubt; see the notes after the results.", "values": {"filled_shells": {"Sb 5s": {"electrons_per_atom": 1.7, "centre_eV": -7.93, "lower_mark_eV": -13.0, "upper_mark_eV": -0.9}, "Sb 5p": {"electrons_per_atom": 2.5, "centre_eV": null, "lower_mark_eV": null, "upper_mark_eV": -0.7}, "S 3p": {"electrons_per_atom": 5.0, "centre_eV": -1.8, "lower_mark_eV": -4.0, "upper_mark_eV": -0.5}}, "shares_within_0.3_eV_of_the_valence_band_top_percent": {"S 3p": 70, "Sb 5p": 15, "Sb 5s": 11, "the rest": 3}, "shares_within_0.3_eV_of_the_conduction_band_bottom_percent": {"Sb 5p": 52, "S 3p": 24, "Sb 5s": 3, "the rest": 21}, "shares_of_the_highest_filled_state_percent": {"S 3p": 70, "Sb 5p": 15, "Sb 5s": 12, "the rest": 3}, "shares_of_the_lowest_empty_state_percent": {"Sb 5p": 54, "S 3p": 22, "Sb 5s": 3, "the rest": 21}}, "structure": {"cell": {"a": 8.005, "b": 6.796, "c": 10.128}, "sites": [["Li", "4a", 0.06, 0.0436, 0], ["Li", "4a", 0.0888, 0.3458, 0.4585], ["Li", "4a", 0.2431, 0.3747, 0.1588], ["Sb", "4a", 0.2368, 0.3948, 0.7751], ["S", "4a", 0.0368, 0.1384, 0.2663], ["S", "4a", 0.1607, 0.696, 0.4583], ["S", "4a", 0.178, 0.7041, 0.0818]], "relaxed_in": "r²SCAN", "starting_structure": "a calculated one from the Materials Project"}, "ground_state": {"method": "r²SCAN", "program": "our DFT code", "energy_above_hull_meV_per_atom": 0, "magnetic_order": "none"}, "notes_on_the_results": {"notes": ["Part of Sb 5p lies far down, among the s bands, which pull its lower mark down to −11.3 eV, and can pull its centre too, which comes out at −3.68 eV, so neither is given as a value.", "The remaining notes are on the crystal's structure and ground state.", "Learned potentials relaxed some other structures of this formula and put them higher, and DFT didn't calculate them, so one may still be lower."]}, "run_times": {"this_property": ["Our DFT code, r²SCAN single point with density of states (28 atoms, 36 k-points, 336-point k-mesh for the density of states): 71 s on 16 vCPUs (AMD EPYC)."]}}